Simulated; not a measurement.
{"formula": "Mg4Ta2O9", "space_group": "P-3c1", "property": "relaxed structure and ground state", "method": {"name": "vdW-DF3-opt2", "program": "VASP 6.6.1", "in_general": "The crystal is relaxed with density functional theory in VASP, a plane-wave PAW code, using vdW-DF3-opt2, a nonlocal van der Waals functional, with spin. DFT starts from a learned potential's guess (PET-MAD or PET-OMat) where that lies near the starting structure, and from the starting structure too where the guess goes far. A few collinear magnetic orders are tried wherever a moment survives, and the relaxation keeps the starting symmetry unless such an order lowers it. All this is at 0 K, for perfectly ordered crystals, without zero-point energy, spin–orbit coupling or a Hubbard U. VASP gives the energies, forces and stresses, and our own optimiser moves the atoms and the cell, with the stress corrected for the finite cutoff."}, "structure": {"cell": {"a": 5.173, "c": 14.064}, "sites": [["Mg", "4d", "1/3", "2/3", 0.0166], ["Mg", "4d", "1/3", "2/3", 0.3091], ["Ta", "4c", 0, 0, 0.1426], ["O", "6f", 0.2887, 0, 0.25], ["O", "12g", 0.0286, 0.3472, 0.9154]], "relaxed_in": "vdW-DF3-opt2", "starting_structure": "a measured one from the Crystallography Open Database", "before_relaxation": {"space_group": "P-3c1", "cell": {"a": 5.165, "c": 14.046}, "sites": [["Mg", "4d", "1/3", "2/3", 0.0164], ["Mg", "4d", "1/3", "2/3", 0.3085], ["Ta", "4c", 0, 0, 0.1426], ["O", "6f", 0.29, 0, 0.25], ["O", "12g", 0.033, 0.351, 0.914]]}}, "values": {"volume_Å3_per_atom": 10.87, "density_g_per_cm3": 6.14, "formation_energy_eV_per_atom": -3.04, "band_gap_eV": 4.23, "least_direct_gap_eV": 4.25, "magnetic_order": "none"}, "measured": ["Measured at an unlisted temperature: a = 5.165 Å and c = 14.046 Å (Halle and Müller-Buschbaum, Zeitschrift für anorganische und allgemeine Chemie, 1988; COD 2002422). The relaxed volume is 0.4% larger. In the measured cell, the relaxed fractional coordinates put every atom within 0.03 Å of its measured place."], "notes_on_the_results": {"notes": ["Relaxed Mg₄Ta₂O₉: space group P-3c1, 30 atoms in the primitive cell, 10.87 Å³ per atom, 6.14 g/cm³", "Neighbours: Mg1 has 6 O (3 at 2.07 and 3 at 2.15 Å) [MgO₆ octahedron, angles 81 to 100°]. Mg2 has 6 O (3 at 2.03 and 3 at 2.20 Å) [MgO₆ octahedron, angles 79 to 104°]. Ta has 6 O (3 at 1.91 and 3 at 2.12 Å) [TaO₆ octahedron, uneven bonds, angles 75 to 103°]. O1 has 2 Mg at 2.03 Å and 2 Ta at 2.12 Å. O2 has 1 Ta at 1.91 Å and 3 Mg (1 at 2.07, 1 at 2.15 and 1 at 2.20 Å). The shortest Mg–Mg distance is 2.92 Å, Ta–Ta 3.02 Å and Mg–Ta 3.06 Å.", "Formation energy: −3.040 eV per atom, from hcp Mg (space group P6_3/mmc), bcc Ta (space group Im-3m) and O₂ molecules.", "Magnetism: no moments survive from a start with parallel spins.", "Band gap (vdW-DF3-opt2): 4.23 eV, indirect, from K to Γ. The least direct gap is 4.25 eV, at Γ."]}, "run_times": {"this_calculation": ["VASP, vdW-DF3-opt2 single point, 2 runs (30 atoms): 3.2 min (36 k-points, spin-polarised, light settings) and 5.2 min (72 k-points) on 32 vCPUs (AMD EPYC).", "The learned potential PET-OMat, finite-difference Hessian to precondition DFT's relaxation (30 atoms): 14 s on 4 vCPUs (AMD EPYC).", "VASP, vdW-DF3-opt2 relaxation (30 atoms, 36 k-points, 3 steps): 16 min on 32 vCPUs (AMD EPYC).", "VASP, vdW-DF3-opt2 single point with band energies (30 atoms, 36 k-points, bands at 65 k-points): 7.1 min on 32 vCPUs (AMD EPYC).", "Together these used 17 vCPU-hours."]}}